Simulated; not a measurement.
{"material": "amorphous SiO₂/largely crystalline HfO₂ with an oxide layer of 75% Tm and 25% Po", "family": "dipole layers between amorphous silica and largely crystalline hafnia", "design": {"dopant": "Po", "codopant": "Tm", "share": 75}, "added_cations_1e14_per_cm2": {"Po": 1.81, "Tm": 5.44}, "method": "Learned potentials made this structure. NEP89 quenched the two films, and PET-MAD relaxed them, and then, with every mass set to 25 u, melted the middle of the stack at 5000 K, held it at 3200 K for 4.5 ps, cooled it to 1400 K in 9 ps and then to 100 K, and relaxed it. r²SCAN in our DFT code at 500 eV (PAW, Γ point, dipole correction) then relaxed it for up to 12 steps, towards 0.12 eV/Å. Atoms tagged 0 stayed where the potentials put them, and those tagged 2 moved as one body. The undoped stacks' and crystalline oxides' values were calculated beforehand in our DFT code, with the same PAW files. A threshold shift is the vacuum step of a blank, which is the same stack with a layer of HfO₂, less this stack's. The learned potential is poor for open 4f shells, so it melted Lu in place of Tm, and only the DFT relaxation tells the two apart. There Tm is trivalent, with its 4f electrons held in the core, so their levels are left out of the gap.", "check_against_measurements": "This method missed its check: for six elements, differences between mean shifts were 0.32 V off, where 0.25 was allowed and predicting no change gives 0.44. That supports a large change's direction, and not its size. The other quantities are unchecked. No measured shift was compared for Po. No measured shift was compared for Tm.", "limits": "There is no silicon channel, gate metal or fixed charge, and the layer was put at the interface by hand. The potentials have no explicit long-range electrostatics. PET-MAD's energies favour large dipoles more than r²SCAN's do, so it probably exaggerates differences between layers. The slab's free faces can set its gap. The melt's height is fixed by an assumed volume for each oxide, which the added thickness mostly repeats.", "note": "This is one small glass. Its step scatters from glass to glass by 0.6 to 1.2 V, depending on the layer, so only the mean of many is a prediction. A state's shares are as our DFT code divides it among the atoms, and another division would give other shares.", "caution": "Some of these results are doubtful; see the notes after them.", "zero_of_the_shifts": "The blank only adds HfO₂ to HfO₂, which should shift nothing, yet its vacuum step lies 0.26 ± 0.05 V from that of the stack with no layer, for an unknown cause. So the zero of these shifts is unsure by about that much, and those from the blank were mostly more negative than the measured ones.", "threshold_shift_of_all_cells_V": {"mean": -0.529, "standard_error": 0.073, "cells": 125, "mean_from_the_stack_with_no_layer": -0.262}, "r2SCAN": {"vacuum_step_hafnia_less_silica_eV": -0.582, "slab_gap_eV": 3.279, "highest_filled_state_shares": {"Si": 0.0, "O": 0.94, "Hf": 0.03, "Po": 0.0, "Tm": 0.02}, "lowest_empty_state_shares": {"Si": 0.0, "O": 0.47, "Hf": 0.08, "Po": 0.43, "Tm": 0.02}, "threshold_shift_V": -0.814, "largest_force_left_eV_per_angstrom": 0.127, "dopants": {"Po": {"effective_coordination_number": 3.63, "oxygen_bond_angstrom": 2.084, "share_of_its_oxygens_on_Si": 0.0, "share_of_its_oxygens_on_Hf": 1.0}, "Tm": {"effective_coordination_number": 5.2, "oxygen_bond_angstrom": 2.23, "share_of_its_oxygens_on_Si": 0.39, "share_of_its_oxygens_on_Hf": 0.86}}, "Si_O_Si_bridges": 41, "oxygens_on_one_Si": 14, "O_O_bonds": 0}, "structure_from_the_learned_potentials": {"cell_angstrom": [10.5, 10.5, 29.0], "elements": "Si O O Si O O O O O O O O O O Si O O O O Si O Si O Si O O O Si O O Si O Si Si O O O O O Si O O Si Si Si Si Si O O O O O O Si Si O O O Si Si Si Si O O O O O O Si Si O O O O Hf O O Hf Hf O O Hf O O O O O Hf Hf O O Hf Hf O O Hf O O O O O Hf O O O Hf Hf Hf O O Hf O O O Hf O O O O O O O O Hf O Hf Hf Hf Hf O O O O O O O O Hf Hf Hf Hf O O O Po Tm Tm Tm Tm O O O O Po Tm O Tm O O O O O O O O", "tags": "100111110011010010000000101011011001100100010100000110010011110011111001221221222221111112221121211121212221121212221122112211212111221212221111111111111111111111111", "positions_angstrom": [[5.721, 5.501, 9.691], [6.033, 1.217, 6.139], [3.886, 8.082, 8.455], [2.069, 2.127, 11.3], [9.34, 0.304, 12.419], [10.278, 7.012, 11.608], [9.767, 0.55, 9.804], [6.691, 4.344, 10.283], [4.447, 2.524, 7.866], [1.002, 2.716, 5.102], [3.958, 1.97, 14.951], [8.224, 2.255, 11.293], [8.086, 0.843, 7.825], [0.406, 2.242, 11.436], [3.244, 1.565, 8.396], [6.092, 9.52, 7.671], [2.018, 6.053, 11.289], [9.304, 9.105, 7.874], [6.905, 5.936, 5.868], [1.547, 9.244, 5.706], [5.449, 5.414, 8.118], [9.769, 4.477, 8.335], [0.288, 3.91, 7.235], [2.596, 6.413, 5.829], [3.878, 9.87, 14.615], [10.462, 9.365, 5.427], [7.825, 9.346, 9.912], [6.982, 0.121, 6.842], [4.064, 5.631, 15.375], [1.356, 7.784, 9.519], [2.14, 1.703, 5.717], [8.754, 4.732, 11.88], [3.239, 5.024, 11.475], [4.805, 9.402, 8.642], [7.857, 9.764, 5.773], [8.96, 3.507, 9.305], [2.881, 7.463, 13.548], [8.753, 5.523, 7.645], [1.642, 5.239, 5.231], [6.607, 8.525, 10.596], [5.622, 3.816, 5.967], [9.032, 7.354, 5.81], [8.516, 5.862, 6.081], [3.981, 6.346, 13.918], [4.952, 2.414, 6.315], [9.552, 1.32, 11.212], [9.152, 8.893, 6.239], [4.192, 6.049, 5.81], [2.104, 0.169, 5.165], [2.278, 7.878, 5.124], [9.487, 4.816, 5.22], [2.652, 1.928, 9.822], [4.227, 5.176, 10.224], [5.515, 5.344, 6.482], [2.284, 7.912, 8.206], [5.28, 9.377, 10.186], [2.138, 6.531, 7.384], [2.01, 1.713, 7.353], [8.736, 10.222, 8.885], [9.932, 9.827, 13.549], [0.732, 6.545, 10.392], [8.157, 3.789, 10.72], [3.814, 0.082, 8.233], [1.738, 9.137, 7.31], [0.166, 5.395, 9.405], [5.369, 7.22, 14.019], [2.45, 3.636, 11.747], [6.411, 6.95, 10.104], [8.825, 5.338, 15.468], [0.465, 4.179, 5.645], [3.65, 2.209, 5.368], [0.794, 2.18, 14.489], [7.376, 10.099, 23.831], [2.128, 3.088, 23.848], [5.051, 8.21, 19.656], [2.128, 10.092, 23.836], [4.572, 6.585, 23.898], [7.042, 10.04, 17.262], [6.0, 3.088, 22.357], [9.816, 3.092, 23.894], [7.376, 3.095, 23.825], [0.755, 10.093, 22.365], [9.817, 6.595, 23.888], [1.036, 9.609, 13.394], [6.068, 2.878, 20.236], [9.031, 3.725, 15.079], [0.792, 10.09, 20.205], [5.557, 9.286, 13.819], [5.967, 4.808, 19.294], [2.128, 6.595, 23.847], [4.572, 3.083, 23.892], [0.758, 3.094, 22.374], [2.452, 4.928, 19.748], [4.074, 4.065, 19.195], [10.141, 4.843, 22.079], [2.34, 0.737, 14.254], [2.164, 8.34, 21.885], [8.704, 9.016, 17.298], [5.931, 5.493, 17.484], [9.585, 10.419, 15.02], [7.412, 8.342, 21.88], [7.966, 2.254, 19.867], [10.139, 8.344, 22.073], [3.443, 9.51, 19.26], [2.167, 4.845, 21.892], [8.67, 8.343, 23.462], [3.42, 1.335, 23.47], [0.864, 7.276, 13.559], [6.004, 6.547, 20.263], [7.414, 4.85, 21.876], [0.03, 9.289, 16.638], [4.571, 10.085, 23.895], [5.742, 10.026, 20.263], [9.817, 10.093, 23.888], [8.667, 1.343, 23.459], [7.411, 1.344, 21.873], [7.602, 0.864, 18.67], [1.394, 8.382, 17.84], [10.14, 1.346, 22.075], [4.884, 1.336, 22.073], [10.414, 0.697, 17.574], [7.876, 4.21, 19.131], [4.89, 4.839, 22.082], [3.42, 8.335, 23.47], [1.509, 5.081, 17.99], [1.738, 8.254, 19.758], [8.668, 4.843, 23.462], [0.826, 1.39, 19.236], [6.002, 10.089, 22.362], [3.343, 6.929, 19.694], [1.671, 10.41, 15.938], [7.404, 6.029, 15.059], [2.164, 1.348, 21.885], [4.888, 8.337, 22.08], [0.724, 6.498, 20.184], [7.377, 6.594, 23.841], [6.138, 0.679, 13.372], [0.758, 6.594, 22.37], [6.006, 6.589, 22.367], [3.423, 4.836, 23.475], [5.661, 6.94, 16.214], [2.552, 1.321, 18.306], [5.052, 0.463, 17.61], [1.555, 5.395, 14.238], [4.338, 1.078, 19.422], [0.184, 3.99, 13.502], [8.171, 6.7, 12.862], [9.621, 1.819, 15.927], [2.144, 6.305, 16.348], [4.189, 5.254, 12.743], [9.413, 5.581, 16.929], [9.323, 8.347, 13.507], [9.688, 5.899, 14.139], [5.923, 2.212, 14.622], [9.918, 4.879, 18.828], [3.813, 7.684, 16.707], [3.354, 9.704, 16.898], [6.035, 8.328, 17.953], [6.778, 8.452, 12.187], [0.71, 7.723, 15.481], [6.416, 9.01, 15.522], [7.247, 1.306, 15.956], [1.241, 3.265, 20.21], [9.74, 2.683, 18.966], [2.672, 1.062, 12.283]]}, "structure_after_r2SCAN": {"cell_angstrom": [10.5, 10.5, 29.0], "elements": "Si O O Si O O O O O O O O O O Si O O O O Si O Si O Si O O O Si O O Si O Si Si O O O O O Si O O Si Si Si Si Si O O O O O O Si Si O O O Si Si Si Si O O O O O O Si Si O O O O Hf O O Hf Hf O O Hf O O O O O Hf Hf O O Hf Hf O O Hf O O O O O Hf O O O Hf Hf Hf O O Hf O O O Hf O O O O O O O O Hf O Hf Hf Hf Hf O O O O O O O O Hf Hf Hf Hf O O O Po Tm Tm Tm Tm O O O O Po Tm O Tm O O O O O O O O", "tags": "100111110011010010000000101011011001100100010100000110010011110011111001221221222221111112221121211121212221121212221122112211212111221212221111111111111111111111111", "positions_angstrom": [[5.677, 5.383, 9.692], [6.033, 1.217, 6.139], [3.886, 8.082, 8.455], [2.137, 2.048, 11.333], [9.5, 0.307, 12.61], [10.331, 7.033, 11.622], [9.713, 0.481, 9.912], [6.592, 4.14, 10.193], [4.447, 2.524, 7.866], [1.002, 2.716, 5.102], [4.292, 1.846, 14.891], [8.306, 2.26, 11.367], [8.086, 0.843, 7.825], [0.485, 2.165, 11.492], [3.244, 1.565, 8.396], [6.092, 9.52, 7.671], [2.017, 5.968, 11.386], [9.304, 9.105, 7.874], [6.905, 5.936, 5.868], [1.547, 9.244, 5.706], [5.449, 5.414, 8.118], [9.769, 4.477, 8.335], [0.288, 3.91, 7.235], [2.596, 6.413, 5.829], [4.286, 9.772, 14.586], [10.462, 9.365, 5.427], [7.8, 9.25, 9.813], [6.982, 0.121, 6.842], [4.512, 5.49, 15.305], [1.419, 7.735, 9.556], [2.14, 1.703, 5.717], [8.558, 4.841, 11.738], [3.278, 4.953, 11.501], [4.805, 9.402, 8.642], [7.857, 9.764, 5.773], [8.957, 3.484, 9.284], [3.168, 7.338, 13.63], [8.753, 5.523, 7.645], [1.642, 5.239, 5.231], [6.627, 8.41, 10.533], [5.622, 3.816, 5.967], [9.032, 7.354, 5.81], [8.516, 5.862, 6.081], [4.334, 6.25, 13.878], [4.952, 2.414, 6.315], [9.597, 1.269, 11.331], [9.152, 8.893, 6.239], [4.192, 6.049, 5.81], [2.104, 0.169, 5.165], [2.278, 7.878, 5.124], [9.487, 4.816, 5.22], [2.672, 1.941, 9.828], [4.149, 5.058, 10.162], [5.515, 5.344, 6.482], [2.284, 7.912, 8.206], [5.3, 9.302, 10.184], [2.138, 6.531, 7.384], [2.01, 1.713, 7.353], [8.725, 10.21, 8.895], [10.145, 9.766, 13.691], [0.757, 6.51, 10.422], [8.109, 3.749, 10.68], [3.814, 0.082, 8.233], [1.738, 9.137, 7.31], [0.183, 5.374, 9.417], [5.761, 7.076, 13.904], [2.51, 3.556, 11.865], [6.348, 6.832, 10.119], [9.288, 5.248, 15.452], [0.465, 4.179, 5.645], [3.65, 2.209, 5.368], [1.185, 2.01, 14.718], [8.235, 9.935, 23.745], [2.987, 2.924, 23.762], [5.8, 8.045, 19.604], [2.987, 9.929, 23.75], [5.43, 6.421, 23.811], [7.543, 9.895, 17.054], [6.859, 2.924, 22.271], [10.674, 2.928, 23.808], [8.234, 2.932, 23.738], [1.614, 9.93, 22.278], [10.676, 6.432, 23.802], [1.233, 9.488, 13.424], [6.812, 2.657, 20.113], [9.477, 3.62, 15.215], [1.602, 9.928, 20.152], [5.924, 9.192, 13.753], [6.598, 4.639, 19.229], [2.986, 6.432, 23.761], [5.43, 2.919, 23.806], [1.616, 2.931, 22.287], [3.14, 4.756, 19.658], [4.749, 3.81, 19.179], [10.999, 4.679, 21.993], [2.66, 0.604, 14.284], [3.023, 8.177, 21.798], [9.182, 8.907, 17.436], [6.404, 5.363, 17.459], [9.931, 10.338, 15.212], [8.271, 8.179, 21.793], [8.694, 2.132, 19.593], [10.998, 8.18, 21.987], [4.173, 9.327, 19.254], [3.026, 4.682, 21.805], [9.529, 8.18, 23.375], [4.279, 1.172, 23.384], [1.11, 7.196, 13.57], [6.796, 6.392, 20.166], [8.273, 4.687, 21.789], [0.505, 9.128, 16.724], [5.43, 9.922, 23.809], [6.558, 9.905, 20.128], [10.676, 9.93, 23.801], [9.526, 1.179, 23.372], [8.27, 1.18, 21.787], [8.377, 1.056, 18.067], [1.953, 8.174, 17.817], [10.998, 1.183, 21.988], [5.743, 1.173, 21.987], [11.051, 0.471, 17.69], [8.518, 4.067, 18.962], [5.748, 4.676, 21.996], [4.278, 8.171, 23.384], [2.124, 4.914, 17.938], [2.505, 8.094, 19.693], [9.526, 4.679, 23.376], [1.55, 1.24, 19.2], [6.86, 9.925, 22.276], [4.112, 6.735, 19.588], [2.139, 10.164, 15.936], [7.839, 5.917, 15.101], [3.023, 1.184, 21.799], [5.746, 8.173, 21.993], [1.509, 6.326, 20.127], [8.236, 6.431, 23.754], [6.357, 0.578, 13.158], [1.617, 6.43, 22.284], [6.865, 6.426, 22.281], [4.282, 4.673, 23.389], [6.101, 6.775, 16.148], [3.25, 1.096, 18.283], [5.702, 0.35, 17.598], [1.924, 5.278, 14.361], [5.041, 0.904, 19.424], [0.691, 3.78, 13.695], [8.363, 6.654, 12.895], [9.9, 1.73, 16.27], [2.58, 6.229, 16.29], [4.37, 5.194, 12.649], [9.982, 5.587, 16.86], [9.504, 8.3, 13.648], [10.036, 5.73, 14.019], [6.219, 2.097, 14.424], [10.572, 4.866, 18.739], [4.293, 7.589, 16.599], [3.911, 9.62, 16.873], [6.56, 8.183, 17.805], [6.985, 8.381, 12.089], [1.016, 7.579, 15.48], [6.906, 8.871, 15.39], [7.537, 1.185, 15.666], [1.974, 3.09, 20.152], [10.484, 2.65, 18.742], [2.774, 0.973, 12.279]]}, "notes_on_the_results": {"known_limit": "Where our DFT code holds a lanthanide's 4f shell in the core, it uses pslibrary's PAW files with an added f projector. That projector was set by agreement with VASP, so a repeat in VASP isn't wholly independent. "}, "run_times": ["melt and quench of 2 cells with the learned potential PET-MAD, 64 runs (165 atoms): 2,279 to 7,648 s each on 4 vCPUs (AMD EPYC, Intel Xeon).", "r²SCAN relaxation in our DFT code, 127 runs (165 atoms): 363 to 1,879 s each on 16 vCPUs (AMD EPYC, Intel Xeon).", "HSE06 single point in our DFT code, 4 runs (165 atoms): 775 to 1,304 s each on 16 vCPUs (AMD EPYC, Intel Xeon)."]}